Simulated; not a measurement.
{"series": "H in the O vacancy → the vacancy + H on a nearby anion, in a cell of charge +1, at the vacancy that O122 leaves in a stack of amorphous Al₂O₃ on amorphous InGa₃Zn₂O₈, and in stacks made from the same glass, by the channel's share of In among In and Ga", "what_changes": "the channel's share of In among In and Ga, and with it the glass's own bonds and built-in field, as it rearranged when its cations were replaced. So a change between members is partly an accident of this small cell, and needn't have the sign of the mean over a film", "about": "These values are gathered from the members' own records, and the series may have further members that aren't given here. A pair of members is compared in the methods that have both. The methods disagree on it if two put it in opposite orders, each by more than any stated margin, and it's otherwise too close to tell if one is within that margin. Signs are counted likewise. A percentage is null where the mean size is within the margin. Agreement between methods doesn't show that they're right.", "quantities": [{"quantity": "the barrier from the start, in eV", "methods_and_checks": ["Plane-wave PAW DFT, with waves that fade out about a cutoff of 510 eV and end at 561, the one k-point (¼, ¼, ¼) and 0.01 eV of Gaussian smearing. A learned potential proposed each route, and r²SCAN and HSE06 each relaxed its ends and its elastic band, unless a member's note says otherwise. The other hybrids are single points on HSE06's path, and the other functionals on r²SCAN's. Each member has its own lowest route, so the partner atoms can differ, as well as what the series changes. A route has a start and an end. Each is this route's own local minimum, with the reactants or the products side by side, and their lowest form can lie well under it. Against 10 measured activation energies of H₂'s reaction with dangling bonds and of the H's loss, with zero-point terms, HSE06 was 0.35 eV off on average (16% of their size). That missed our marks, but beat predicting no change between like cases. The others' mean misses were: HISS 0.36 eV (17%), r²SCAN 0.39 eV (18%). At the Si and Ge of a channel, its barriers counted from H₂ in the gas were on average 0.33 eV too low (21%), and its energies to free an H atom 0.48 eV too high (18%). Some of the measured barriers count from H₂ dissolved in the oxide, which could move that first error by 0.1 eV (6%) either way. Those are all in Si, SiGe, SiC or SiO₂, and no other material's, passivant's or step's energy was checked."], "members": [{"member": "25%: a vacancy of O, with amorphous InGa₃Zn₂O₈", "note": "In r²SCAN another route's end, with the products placed otherwise, lies 0.26 eV under this one's, so the barrier from there is that much higher. The two paths differ in whether O82–Al149 and O82–Al176 change, so some of the functionals' spread may come from that.", "HSE06": 2.4, "HISS": 2.73, "r²SCAN": 2.42}, {"member": "50%: a vacancy of O, with amorphous InGaZnO₄", "note": "In r²SCAN another route's end, with the products placed otherwise, lies 1.34 eV under this one's, so the barrier from there is that much higher. The two paths differ in whether In25–Al183 and Zn44–O104 change, so some of the functionals' spread may come from that.", "HSE06": 2.25, "HISS": 2.57, "r²SCAN": 2.28}, {"member": "75%: a vacancy of O, with amorphous In₃GaZn₂O₈", "note": "In HSE06 and r²SCAN the program warned that an end may lie above its minimum, which would make the barrier from it too low. In HSE06 the path passes a well of at least 0.50 eV, so it is more than one step, and only one of its tops was climbed. In HSE06 the path dips at least 0.13 eV under its start on that side of the top, so the barrier from that dip is higher. In r²SCAN the path passes a well of at least 0.42 eV, so it is more than one step, and only one of its tops was climbed. In r²SCAN the path dips at least 0.07 eV under its start on that side of the top, so the barrier from that dip is higher. In r²SCAN another route's start, with the reactants placed otherwise, lies 0.31 eV under this one's, so the barrier from there is that much higher. In r²SCAN another route's end, with the products placed otherwise, lies 1.38 eV under this one's, so the barrier from there is that much higher.", "HSE06": 2.74, "HISS": 3.25, "r²SCAN": 2.49}], "agreement": {"margin": 0.05, "all methods": {"on_each_member's_sign": {"agree": 3, "disagree": 0}, "on_each_pair's_order": {"agree": 3, "disagree": 0}}, "HISS against HSE06": {"on_each_member's_sign": {"agree": 3, "disagree": 0}, "on_each_pair's_order": {"agree": 3, "disagree": 0}, "mean_difference": 0.387, "mean_absolute_difference_as_percent_of_the_mean_size": 15.7, "mean_absolute_difference_in_changes_between_members_as_percent_of_their_mean_size": 38.8}, "r²SCAN against HSE06": {"on_each_member's_sign": {"agree": 3, "disagree": 0}, "on_each_pair's_order": {"agree": 3, "disagree": 0}, "mean_difference": -0.0667, "mean_absolute_difference_as_percent_of_the_mean_size": 4.1, "mean_absolute_difference_in_changes_between_members_as_percent_of_their_mean_size": 57.1}}}, {"quantity": "the reverse barrier, in eV", "methods_and_checks": ["Plane-wave PAW DFT, with waves that fade out about a cutoff of 510 eV and end at 561, the one k-point (¼, ¼, ¼) and 0.01 eV of Gaussian smearing. A learned potential proposed each route, and r²SCAN and HSE06 each relaxed its ends and its elastic band, unless a member's note says otherwise. The other hybrids are single points on HSE06's path, and the other functionals on r²SCAN's. Each member has its own lowest route, so the partner atoms can differ, as well as what the series changes. A route has a start and an end. Each is this route's own local minimum, with the reactants or the products side by side, and their lowest form can lie well under it. Against 10 measured activation energies of H₂'s reaction with dangling bonds and of the H's loss, with zero-point terms, HSE06 was 0.35 eV off on average (16% of their size). That missed our marks, but beat predicting no change between like cases. The others' mean misses were: HISS 0.36 eV (17%), r²SCAN 0.39 eV (18%). At the Si and Ge of a channel, its barriers counted from H₂ in the gas were on average 0.33 eV too low (21%), and its energies to free an H atom 0.48 eV too high (18%). Some of the measured barriers count from H₂ dissolved in the oxide, which could move that first error by 0.1 eV (6%) either way. Those are all in Si, SiGe, SiC or SiO₂, and no other material's, passivant's or step's energy was checked."], "members": [{"member": "25%: a vacancy of O, with amorphous InGa₃Zn₂O₈", "note": "In r²SCAN another route's end, with the products placed otherwise, lies 0.26 eV under this one's, so the barrier from there is that much higher. The two paths differ in whether O82–Al149 and O82–Al176 change, so some of the functionals' spread may come from that.", "HSE06": 0.95, "HISS": 1.04, "r²SCAN": 0.89}, {"member": "50%: a vacancy of O, with amorphous InGaZnO₄", "note": "In r²SCAN another route's end, with the products placed otherwise, lies 1.34 eV under this one's, so the barrier from there is that much higher. The two paths differ in whether In25–Al183 and Zn44–O104 change, so some of the functionals' spread may come from that.", "HSE06": 0.98, "HISS": 1.08, "r²SCAN": 0.87}, {"member": "75%: a vacancy of O, with amorphous In₃GaZn₂O₈", "note": "In HSE06 and r²SCAN the program warned that an end may lie above its minimum, which would make the barrier from it too low. In HSE06 the path passes a well of at least 0.50 eV, so it is more than one step, and only one of its tops was climbed. In HSE06 the path dips at least 0.13 eV under its start on that side of the top, so the barrier from that dip is higher. In r²SCAN the path passes a well of at least 0.42 eV, so it is more than one step, and only one of its tops was climbed. In r²SCAN the path dips at least 0.07 eV under its start on that side of the top, so the barrier from that dip is higher. In r²SCAN another route's start, with the reactants placed otherwise, lies 0.31 eV under this one's, so the barrier from there is that much higher. In r²SCAN another route's end, with the products placed otherwise, lies 1.38 eV under this one's, so the barrier from there is that much higher.", "HSE06": 2.51, "HISS": 2.76, "r²SCAN": 2.22}], "agreement": {"margin": 0.05, "all methods": {"on_each_member's_sign": {"agree": 3, "disagree": 0}, "on_each_pair's_order": {"agree": 2, "disagree": 0, "too_close_to_tell": 1}}, "HISS against HSE06": {"on_each_member's_sign": {"agree": 3, "disagree": 0}, "on_each_pair's_order": {"agree": 2, "disagree": 0, "too_close_to_tell": 1}, "mean_difference": 0.147, "mean_absolute_difference_as_percent_of_the_mean_size": 9.9, "mean_absolute_difference_in_changes_between_members_as_percent_of_their_mean_size": 10.3}, "r²SCAN against HSE06": {"on_each_member's_sign": {"agree": 3, "disagree": 0}, "on_each_pair's_order": {"agree": 2, "disagree": 0, "too_close_to_tell": 1}, "mean_difference": -0.153, "mean_absolute_difference_as_percent_of_the_mean_size": 10.4, "mean_absolute_difference_in_changes_between_members_as_percent_of_their_mean_size": 14.7}}}, {"quantity": "the reaction energy, in eV", "methods_and_checks": ["Plane-wave PAW DFT, with waves that fade out about a cutoff of 510 eV and end at 561, the one k-point (¼, ¼, ¼) and 0.01 eV of Gaussian smearing. A learned potential proposed each route, and r²SCAN and HSE06 each relaxed its ends and its elastic band, unless a member's note says otherwise. The other hybrids are single points on HSE06's path, and the other functionals on r²SCAN's. Each member has its own lowest route, so the partner atoms can differ, as well as what the series changes. A route has a start and an end. Each is this route's own local minimum, with the reactants or the products side by side, and their lowest form can lie well under it. Against 10 measured activation energies of H₂'s reaction with dangling bonds and of the H's loss, with zero-point terms, HSE06 was 0.35 eV off on average (16% of their size). That missed our marks, but beat predicting no change between like cases. The others' mean misses were: HISS 0.36 eV (17%), r²SCAN 0.39 eV (18%). At the Si and Ge of a channel, its barriers counted from H₂ in the gas were on average 0.33 eV too low (21%), and its energies to free an H atom 0.48 eV too high (18%). Some of the measured barriers count from H₂ dissolved in the oxide, which could move that first error by 0.1 eV (6%) either way. Those are all in Si, SiGe, SiC or SiO₂, and no other material's, passivant's or step's energy was checked."], "members": [{"member": "25%: a vacancy of O, with amorphous InGa₃Zn₂O₈", "note": "In r²SCAN another route's end, with the products placed otherwise, lies 0.26 eV under this one's, so the barrier from there is that much higher. The two paths differ in whether O82–Al149 and O82–Al176 change, so some of the functionals' spread may come from that.", "HSE06": 1.44, "HISS": 1.69, "r²SCAN": 1.53}, {"member": "50%: a vacancy of O, with amorphous InGaZnO₄", "note": "In r²SCAN another route's end, with the products placed otherwise, lies 1.34 eV under this one's, so the barrier from there is that much higher. The two paths differ in whether In25–Al183 and Zn44–O104 change, so some of the functionals' spread may come from that.", "HSE06": 1.28, "HISS": 1.49, "r²SCAN": 1.41}, {"member": "75%: a vacancy of O, with amorphous In₃GaZn₂O₈", "note": "In HSE06 and r²SCAN the program warned that an end may lie above its minimum, which would make the barrier from it too low. In HSE06 the path passes a well of at least 0.50 eV, so it is more than one step, and only one of its tops was climbed. In HSE06 the path dips at least 0.13 eV under its start on that side of the top, so the barrier from that dip is higher. In r²SCAN the path passes a well of at least 0.42 eV, so it is more than one step, and only one of its tops was climbed. In r²SCAN the path dips at least 0.07 eV under its start on that side of the top, so the barrier from that dip is higher. In r²SCAN another route's start, with the reactants placed otherwise, lies 0.31 eV under this one's, so the barrier from there is that much higher. In r²SCAN another route's end, with the products placed otherwise, lies 1.38 eV under this one's, so the barrier from there is that much higher.", "HSE06": 0.23, "HISS": 0.49, "r²SCAN": 0.27}], "agreement": {"margin": 0.05, "all methods": {"on_each_member's_sign": {"agree": 3, "disagree": 0}, "on_each_pair's_order": {"agree": 3, "disagree": 0}}, "HISS against HSE06": {"on_each_member's_sign": {"agree": 3, "disagree": 0}, "on_each_pair's_order": {"agree": 3, "disagree": 0}, "mean_difference": 0.24, "mean_absolute_difference_as_percent_of_the_mean_size": 24.4, "mean_absolute_difference_in_changes_between_members_as_percent_of_their_mean_size": 4.1}, "r²SCAN against HSE06": {"on_each_member's_sign": {"agree": 3, "disagree": 0}, "on_each_pair's_order": {"agree": 3, "disagree": 0}, "mean_difference": 0.0867, "mean_absolute_difference_as_percent_of_the_mean_size": 8.8, "mean_absolute_difference_in_changes_between_members_as_percent_of_their_mean_size": 7.4}}}]}